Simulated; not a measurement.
{"formula": "TlAg(CO3)2", "space_group": "R-3", "property": "Bader charges", "method": {"name": "r²SCAN, with Bader's analysis of the density", "program": "our DFT code", "known_error": "In our tests on over 100 crystals, our DFT code's and VASP's mean charges of an element differed by 0.01 e in the median, and by about 0.3 e at most, in perchlorates, where our DFT code's match a calculation with all the electrons."}, "notes": ["A Bader charge is not an oxidation state: in a salt it's usually smaller, and in an alloy it also counts how the atoms share the space.", "Our own script averages the atoms' charges, and gives any maximum of the density on a bond between two like atoms of a non-metal or metalloid to those atoms.", "The values leave out spin–orbit coupling.", "The remaining notes are on the crystal's structure and ground state.", "r²SCAN puts Cu's and Ag's filled d levels too high, so such a compound's gap is typically 0.8 to 1.5 eV too narrow, and can close."], "values": {"mean_charges_e": {"Tl": 1.75, "Ag": 0.79, "C": 2.36, "O": -1.21}, "mean_basin_volumes_Å3": {"Tl": 15.8, "Ag": 18.7, "C": 3.3, "O": 13.7}}, "structure": {"cell": {"a": 4.984, "c": 17.207}, "sites": [["Tl", "3a", 0, 0, 0], ["Ag", "3b", 0, 0, 0.5], ["C", "6c", 0, 0, 0.2593], ["O", "18f", 0.0011, 0.2586, 0.7416]], "relaxed_in": "r²SCAN", "starting_structure": "a calculated one from the Alexandria database"}, "ground_state": {"method": "r²SCAN", "program": "our DFT code", "energy_above_hull_meV_per_atom": 0, "magnetic_order": "none"}, "run_times": {"this_property": ["Our DFT code, r²SCAN single point with Bader charges (10 atoms, 320 k-points): 13 s on 4 vCPUs (AMD EPYC)."]}}